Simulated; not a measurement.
{"material": "amorphous Ge₅Te₈₁Se₁₄", "family": "infrared chalcogenide glasses", "design": {"base": "Te", "second": "Se", "second_percent": 14, "third": "Ge", "third_percent": 5, "fourth": null, "fourth_percent": 0}, "nominal_atomic_percent": {"Ge": 5.0, "Se": 14.0, "Te": 81.0}, "method": "One cell of this glass. A learned potential (a NEP) made a melt of about 100 atoms at 1400 K. The DFT code then cooled it on r²SCAN+rVV10's own forces, from 1200 to 300 K at 14 K/ps under 0.3 GPa, at Γ, with large-core PAW datasets, a cutoff of 300 eV, a smearing of 0.15 eV, steps of 10 fs and a loose convergence of the electrons. It then relaxed the atoms and the volume at 0 K, with its usual datasets. One cell's values scatter about the glass's. The load was chosen to bring six trial glasses near their measured densities when a learned potential cooled them. So fast a quench leaves more disorder than a real glass has, and the composition may really crystallise or unmix. The DFT code calculated the cells in r²SCAN+rVV10 at Γ, without spin. A cell counts as relaxed if no force is over 0.15 eV/Å. A learned potential proposes how the ions follow a strain or a field, and directions in which it slides are pinned. That can leave one cell's modulus a fifth too high. The moduli are Voigt's averages, an upper bound. Neighbours are counted within 0.4 Å of the sum of their covalent radii but not across four-membered rings, and their means are over the atoms. The mean bond length averages each kind of bond's median. The formation energy is from the elements' crystals, in the same build and at the same cutoff but on their own k-meshes, with no correction. The electrons' responses are plain r²SCAN's. ε∞ and the Born charges are by perturbation theory, on a shifted 2×2×2 mesh. The spectrum is the DFT code's, of independent electrons on a 2×2×2 mesh, with the empty bands raised by HSE06's shift. Tauc's line is fitted where α is 100,000 to 400,000 per cm. The index is at 1550 nm, from that spectrum alone. The index leaves out the defects' absorption, below the Tauc gap or under 0.25 eV in r²SCAN. From that cut up to the foot of the range of Tauc's fit, or to 0.2 eV above the cut if that is higher, ε₂ is capped by a curve of Tauc's form, (1 − cut/E)², which is scaled to meet the spectrum there, so that ε₂ falls to zero with no step. That shape is a choice. The cut, and the share of ε₂ that the cap keeps, are the whole glass's. A nearly gapless cell's index can be a fifth from the others'. In plain r²SCAN this cell's gap is 0.69 eV at Γ, but 0.55 eV on the spectrum's mesh, so a gap at Γ overstates its band gap.", "check_against_measurements": "None of these values has been checked against measurements.", "atoms_in_the_cell": {"Ge": 5, "Se": 14, "Te": 81}, "density_g_per_cm3": 5.377, "youngs_modulus_gpa": null, "mean_coordination": 2.36, "mean_bond_length_angstrom": 2.751, "formation_energy_ev_per_atom": 0.092, "static_dielectric_constant": 30.32, "refractive_index": 4.397, "tauc_gap_ev": 0.75, "bulk_modulus_gpa": null, "shear_modulus_gpa": null, "electronic_dielectric_constant": 16.036, "hse06_gap_between_levels_at_gamma_ev": 0.998, "failures": [], "structure_relaxed_by_dft": {"cubic_cell_side_angstrom": 15.391, "positions_angstrom": {"Ge": [[6.265, 6.546, 8.547], [12.398, 13.065, 15.381], [1.741, 1.235, 6.781], [13.648, 6.59, 5.644], [2.752, 2.614, 0.759]], "Se": [[1.88, 9.31, 0.375], [14.597, 8.242, 4.041], [10.699, 11.96, 14.11], [3.768, 1.236, 7.99], [15.067, 4.106, 14.462], [14.7, 11.813, 13.346], [6.238, 6.087, 10.92], [12.265, 7.176, 0.936], [6.395, 13.456, 8.054], [3.804, 4.538, 15.303], [13.957, 14.004, 13.812], [8.639, 7.386, 1.558], [11.055, 0.801, 10.197], [0.977, 5.882, 11.224]], "Te": [[11.625, 4.296, 10.372], [14.952, 0.234, 7.88], [1.583, 11.375, 3.602], [1.797, 15.024, 4.7], [3.849, 6.769, 7.54], [7.776, 4.709, 7.49], [10.643, 15.104, 6.204], [4.316, 14.084, 2.199], [1.841, 0.887, 14.416], [1.501, 7.189, 3.836], [11.588, 2.873, 14.149], [4.566, 9.809, 8.11], [15.262, 7.563, 8.542], [1.527, 3.2, 3.029], [7.571, 4.973, 1.332], [7.885, 13.68, 11.242], [4.305, 4.901, 3.69], [1.027, 13.194, 6.666], [6.605, 1.28, 5.743], [3.101, 9.366, 4.656], [1.149, 10.047, 7.847], [10.246, 4.027, 4.518], [2.611, 11.81, 1.011], [9.642, 11.477, 10.839], [4.017, 4.137, 6.349], [4.532, 8.475, 1.471], [11.226, 9.513, 0.161], [6.99, 8.518, 3.106], [2.957, 7.353, 11.966], [10.029, 11.327, 8.208], [6.918, 10.298, 13.845], [8.992, 1.113, 4.314], [13.791, 11.066, 11.053], [7.24, 8.954, 8.545], [13.168, 12.742, 3.636], [4.522, 12.027, 13.726], [0.952, 3.715, 6.367], [8.875, 12.15, 4.372], [11.352, 10.934, 4.742], [8.942, 15.154, 9.15], [8.387, 13.18, 14.994], [10.024, 0.292, 14.671], [10.148, 6.259, 8.02], [14.026, 8.006, 14.66], [12.396, 13.011, 7.951], [11.289, 6.752, 4.122], [3.56, 0.391, 12.143], [1.231, 11.221, 10.344], [13.743, 11.269, 1.355], [1.271, 14.806, 11.014], [6.786, 2.057, 10.061], [12.444, 6.287, 12.19], [10.84, 3.584, 1.599], [0.076, 1.975, 10.278], [5.88, 14.022, 5.633], [1.751, 9.53, 13.107], [0.614, 6.26, 0.049], [5.571, 3.143, 13.911], [12.728, 8.266, 7.61], [14.675, 1.63, 2.381], [7.913, 1.636, 12.558], [10.706, 8.293, 11.459], [13.467, 4.133, 2.066], [9.326, 8.2, 13.873], [5.58, 14.277, 15.033], [14.133, 4.548, 9.134], [12.832, 0.741, 4.726], [4.631, 1.602, 2.424], [9.596, 8.047, 5.92], [7.439, 4.755, 4.099], [1.355, 3.642, 12.53], [5.577, 7.921, 14.42], [4.094, 14.066, 9.242], [4.827, 3.945, 10.919], [9.391, 4.029, 12.98], [7.813, 11.122, 2.053], [12.479, 13.983, 10.503], [6.935, 1.87, 0.88], [11.476, 14.909, 1.566], [4.414, 11.302, 10.454], [13.525, 2.785, 6.799]]}}, "notes_on_the_results": {"why_null": "Values of youngs_modulus_gpa, bulk_modulus_gpa and shear_modulus_gpa that aren't known to be sound are left out."}, "run_times": ["melt and quench on a learned NEP in LAMMPS, and an anneal on PET-MAD-S 1.6, of which only 4 hot melts are used here, 6 runs (100 atoms): 597 to 1,210 s each on 4 vCPUs (AMD EPYC, Intel Xeon).", "r²SCAN+rVV10 dynamics in the DFT code, for one of a quench's four stages, 16 runs (100 atoms): 183 to 304 s each on one H100.", "r²SCAN+rVV10 relaxation, 4 runs (100 atoms): 405 to 660 s each on 8 vCPUs (AMD EPYC, Intel Xeon).", "r²SCAN optical spectrum and HSE06 levels in the DFT code, 4 runs (100 atoms): 126 to 462 s each on 16 vCPUs (AMD EPYC, Intel Xeon).", "r²SCAN+rVV10 elastic constants in the DFT code, with the ions' moves proposed by the learned potential PET-MAD-S 1.6, 4 runs (100 atoms): 239 to 343 s each on 16 vCPUs (AMD EPYC).", "r²SCAN response to a field in the DFT code, 3 runs (100 atoms): 27 to 37 s each on one H100.", "r²SCAN+rVV10 force constants in the DFT code, along moves proposed by the learned potential PET-MAD-S 1.6, 3 runs (100 atoms): 155 to 374 s each on 16 vCPUs (AMD EPYC, Intel Xeon)."]}